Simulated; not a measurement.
{"formula": "La3Pd7Ga2", "space_group": "I4/mmm", "property": "orbital make-up of the electronic states", "method": {"name": "r²SCAN, with Löwdin's projections of the states", "program": "our DFT code", "known_error": "In our tests on 61 crystals, our DFT code and VASP agreed within 0.05 eV on a centre and 1 point on a share nine times in ten, but another choice of orbitals often changes a share by 10 to 60% of itself, and typically moves a centre by 0.1 eV, or by 0.3 for an early metal's d and 0.7 for a metal's p."}, "notes": ["Our DFT code projects the states on free atoms' orbitals, made orthogonal by Löwdin's method, and our own script averages over energy, so counts and shares are approximate.", "A shell's centre is the mean energy of the middle 80% of its filled states, over all its element's atoms, and its marks are the means around their 10% and 90% points. Its count includes its share of the bonds, so a formally empty shell has one too.", "Energies are from the Fermi level, and states are counted down to −12 eV, or −17 for La 5d, Ga 4s and Ga 4p. A shell may have gaps between its marks, so its centre is a mean and needn't be a level. Weight in a distant band can pull a mark far out, and the centre too.", "Densities of states are of both spins, and are converged to about 5%, except beside narrow peaks and in dips. Those at the Fermi level are averaged over about 0.1 eV, so beside a steep edge they take in its tail.", "The rest of the states lies in shells that aren't named, such as most elements' outer s, or in no orbital, as between the atoms. Most metals' empty p shells aren't projected on, so their neighbours' counts and shares take in part of that weight.", "The d shell of La is wide enough to take in part of the neighbours' states, so its weight in the filled states and at the Fermi level can be too high.", "The f shell of La is empty in the free atom, so its count is mixed in from other states, and its weight in the filled states and at the Fermi level depends much on the projection."], "values": {"filled_shells": {"La 5d": {"electrons_per_atom": 2.0, "centre_eV": -2.68, "lower_mark_eV": -5.2, "upper_mark_eV": -0.3}, "La 4f": {"electrons_per_atom": 0.2, "centre_eV": -2.46, "lower_mark_eV": -4.1, "upper_mark_eV": -0.5}, "Pd 4d": {"electrons_per_atom": 9.3, "centre_eV": -3.13, "lower_mark_eV": -4.4, "upper_mark_eV": -2.0}, "Ga 4s": {"electrons_per_atom": 1.2, "centre_eV": -6.95, "lower_mark_eV": -8.0, "upper_mark_eV": -2.1}, "Ga 4p": {"electrons_per_atom": 2.1, "centre_eV": -2.87, "lower_mark_eV": -4.8, "upper_mark_eV": -0.5}}, "states_at_the_fermi_level_per_eV_per_atom": 0.43, "mean_states_per_eV_per_atom_in_ranges_from_the_fermi_level": {"−1.5 to 0 eV": 0.39, "−0.3 to 0 eV": 0.5, "0 to 0.3 eV": 0.43, "0 to 1.5 eV": 0.54}, "shares_at_the_fermi_level_percent": {"La 5d": 35, "Pd 4d": 24, "Ga 4p": 16, "La 4f": 3, "Ga 4s": 2, "the rest": 20}, "states_at_the_fermi_level_per_eV_per_atom_of_its_element": {"La 5d": 0.61, "La 4f": 0.048, "Pd 4d": 0.18, "Ga 4s": 0.04, "Ga 4p": 0.42}}, "structure": {"cell": {"a": 4.156, "c": 28.132}, "sites": [["La", "2a", 0, 0, 0], ["La", "4e", 0, 0, 0.176], ["Pd", "2b", 0, 0, 0.5], ["Pd", "4e", 0, 0, 0.2837], ["Pd", "8g", 0, 0.5, 0.0775], ["Ga", "4e", 0, 0, 0.3741]], "relaxed_in": "r²SCAN", "starting_structure": "a calculated one from the Alexandria database"}, "ground_state": {"method": "r²SCAN", "program": "our DFT code", "energy_above_hull_meV_per_atom": 88, "magnetic_order": "none"}, "notes_on_the_results": {"notes": ["Within 1.5 eV of the Fermi level the density of states, per eV and atom and averaged over about 0.1 eV, is highest (1.09) at +1.45 eV. Within 1.5 eV of the Fermi level it is lowest (0.28) at −0.85 eV."]}, "run_times": {"this_property": ["Our DFT code, r²SCAN single point with density of states (12 atoms, 9×9×9 k-mesh, 16×16×16 k-mesh for the density of states): 2.2 min on 16 vCPUs (Intel Xeon)."]}}